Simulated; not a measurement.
{"formula": "FeRh5Pd2", "space_group": "I4/mmm", "property": "orbital make-up of the electronic states", "method": {"name": "r²SCAN, with Löwdin's projections of the states", "program": "our DFT code", "known_error": "In our tests on 61 crystals, our DFT code and VASP agreed within 0.05 eV on a centre and 1 point on a share nine times in ten, but another choice of orbitals often changes a share by 10 to 60% of itself, and typically moves a centre by 0.1 eV, or by 0.3 for an early metal's d and 0.7 for a metal's p."}, "notes": ["Our DFT code projects the states on free atoms' orbitals, made orthogonal by Löwdin's method, and our own script averages over energy, so counts and shares are approximate.", "A shell's centre is the mean energy of the middle 80% of its filled states, over all its element's atoms, and its marks are the means around their 10% and 90% points. Its count includes its share of the bonds, so a formally empty shell has one too.", "Energies are from the Fermi level, and states are counted down to −12 eV. A shell may have gaps between its marks, so its centre is a mean and needn't be a level. Weight in a distant band can pull a mark far out, and the centre too.", "Densities of states are of both spins, and are converged to about 5%, except beside narrow peaks and in dips. Those at the Fermi level are averaged over about 0.1 eV, so beside a steep edge they take in its tail.", "The rest of the states lies in shells that aren't named, such as most elements' outer s, or in no orbital, as between the atoms. Most metals' empty p shells aren't projected on, so their neighbours' counts and shares take in part of that weight.", "The remaining notes are on the crystal's structure and ground state.", "r²SCAN puts the magnetic metals Cr, Fe and Co too low in energy beside many of their compounds, so one that has been made can seem unstable, most of all where that element is among its competing phases.", "r²SCAN can give a metal moments that are too large, or that the real one lacks, and can choose the wrong order."], "structure": {"cell": {"a": 3.808, "c": 15.355}, "sites": [["Fe", "2a", 0, 0, 0], ["Rh", "2b", 0, 0, 0.5], ["Rh", "8g", 0, 0.5, 0.1199], ["Pd", "4e", 0, 0, 0.2517]], "relaxed_in": "r²SCAN", "starting_structure": "a calculated one from the Alexandria database"}, "values": {"filled_shells": {"Fe 3d": {"electrons_per_atom": 6.4, "centre_eV": -3.58, "lower_mark_eV": -5.4, "upper_mark_eV": -1.0}, "Rh 4d": {"electrons_per_atom": 8.2, "centre_eV": -2.73, "lower_mark_eV": -5.2, "upper_mark_eV": -0.5}, "Pd 4d": {"electrons_per_atom": 9.2, "centre_eV": -3.07, "lower_mark_eV": -5.1, "upper_mark_eV": -0.8}}, "states_at_the_fermi_level_per_eV_per_atom": 1.01, "mean_states_per_eV_per_atom_in_ranges_from_the_fermi_level": {"−1.5 to 0 eV": 1.49, "−0.3 to 0 eV": 1.26, "0 to 0.3 eV": 1.0, "0 to 1.5 eV": 0.86}, "shares_at_the_fermi_level_percent": {"Rh 4d": 69, "Pd 4d": 20, "Fe 3d": 4, "the rest": 8}, "states_at_the_fermi_level_per_eV_per_atom_of_its_element": {"Fe 3d": 0.33, "Rh 4d": 1.11, "Pd 4d": 0.79}}, "ground_state": {"method": "r²SCAN", "program": "our DFT code", "energy_above_hull_meV_per_atom": 61, "magnetic_order": "ferromagnetic"}, "notes_on_the_results": {"notes": ["Within 1.5 eV of the Fermi level the density of states, per eV and atom and averaged over about 0.1 eV, is highest (1.72) at −0.55 eV. Within 1.5 eV of the Fermi level it is lowest (0.71) at +1.20 eV."]}, "run_times": {"this_property": ["Our DFT code, r²SCAN single point with density of states (8 atoms, 10×10×10 k-mesh, 18×18×18 k-mesh for the density of states, spin-polarised): 51 s on 16 vCPUs (AMD EPYC)."]}}